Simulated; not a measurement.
{"formula": "MoO2(HPO4)·H2O", "space_group": "P2_1/m", "property": "band gap", "method": {"name": "HSE06, without phonons or spin–orbit coupling, but for the values that name the coupling", "program": "dft"}, "notes": ["HSE06's band edges were sought on its k-mesh, at points where the ground state's bands lie at or near their edges, and where its own levels pointed to a narrower gap. So a place that symmetry doesn't fix is usually taken from those bands, and is only rough.", "Coordinates of k are in the reciprocal axes of the conventional cell."], "values": {"band_gap_eV": 4.66, "gap_type": "indirect", "valence_top_at": "zone-boundary point k = (0.5, 0, −0.5)", "conduction_bottom_at": "near k = (0.47, 0.37, −0.51)", "least_direct_gap_eV": 4.85, "least_direct_gap_at": "near k = (0.45, 0.21, −0.49)", "band_gap_with_spin_orbit_eV": 4.65}, "structure": {"cell": {"a": 6.652, "b": 6.317, "c": 6.994, "beta": 110.7}, "sites": [["Mo", "2e", 0.2228, 0.25, 0.3351], ["H", "2e", 0.5008, 0.25, 0.8021], ["H", "2e", 0.7542, 0.25, 0.2047], ["H", "2e", 0.8429, 0.25, 0.4445], ["P", "2e", 0.8394, 0.25, 0.8342], ["O", "2e", 0.0421, 0.25, 0.0184], ["O", "2e", 0.2896, 0.25, 0.5952], ["O", "2e", 0.4603, 0.25, 0.2989], ["O", "2e", 0.6458, 0.25, 0.9125], ["O", "2e", 0.8841, 0.25, 0.325], ["O", "4f", 0.1765, 0.5602, 0.3073]], "relaxed_in": "r²SCAN+rVV10", "starting_structure": "a measured one, of the deuterated compound, from the Crystallography Open Database"}, "ground_state": {"method": "r²SCAN+rVV10", "program": "dft", "energy_above_hull_meV_per_atom": 0, "band_gap_eV": 3.49, "magnetic_order": "none"}, "notes_on_the_results": {"notes": ["The gap with spin–orbit coupling is HSE06's, less the 0.01 eV that the coupling takes from the gap in r²SCAN on this structure."], "on_the_method": {"known_error": "In our tests on 35 oxides of early transition metals to which it gave over 4 eV, HSE06's gap was always wider than the measured one, mostly an edge of absorption, by 1.0 eV on average."}}, "run_times": {"this_property": ["HSE06 single point with band energies (24 atoms, 3×3×3 k-mesh, bands at 10 k-points): 28 s on 16 vCPUs (AMD EPYC).", "r²SCAN single point (24 atoms, 36 k-points): 11 s on 4 vCPUs (AMD EPYC).", "r²SCAN single point (24 atoms, 150 k-points): 8 s on 16 vCPUs (AMD EPYC).", "r²SCAN single point with band energies, 2 runs (24 atoms, 36 k-points): 5 s (bands at 46 k-points) and 9 s (bands at 87 k-points) on 16 vCPUs (AMD EPYC).", "r²SCAN single point with band energies (24 atoms, 36 k-points, bands at 15 k-points): 15 s on 4 vCPUs (AMD EPYC).", "r²SCAN+SOC single point with band energies (24 atoms, 36 k-points, with a search for the band edges over many further k-points): 12 s on 16 vCPUs (AMD EPYC).", "Together these used 18 vCPU-minutes.", "Of these, the runs added for a study of the band edges with spin–orbit coupling (methods run: r²SCAN, r²SCAN+SOC) used 11 vCPU-minutes.", "A calculation may also rest on runs that weren't added for it."]}}